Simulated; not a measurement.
{"formula": "La6CoRh", "space_group": "R-3", "property": "orbital make-up of the electronic states", "method": {"name": "r²SCAN, with Löwdin's projections of the states", "program": "our DFT code", "known_error": "In our tests on 61 crystals, our DFT code and VASP agreed within 0.05 eV on a centre and 1 point on a share nine times in ten, but another choice of orbitals often changes a share by 10 to 60% of itself, and typically moves a centre by 0.1 eV, or by 0.3 for an early metal's d and 0.7 for a metal's p."}, "notes": ["Our DFT code projects the states on free atoms' orbitals, made orthogonal by Löwdin's method, and our own script averages over energy, so counts and shares are approximate.", "A shell's centre is the mean energy of the middle 80% of its filled states, over all its element's atoms, and its marks are the means around their 10% and 90% points. Its count includes its share of the bonds, so a formally empty shell has one too.", "Energies are from the Fermi level, and states are counted down to −12 eV, or −17 for La 5d. A shell may have gaps between its marks, so its centre is a mean and needn't be a level. Weight in a distant band can pull a mark far out, and the centre too.", "Densities of states are of both spins, and are converged to about 5%, except beside narrow peaks and in dips. Those at the Fermi level are averaged over about 0.1 eV, so beside a steep edge they take in its tail.", "The rest of the states lies in shells that aren't named, such as most elements' outer s, or in no orbital, as between the atoms. Most metals' empty p shells aren't projected on, so their neighbours' counts and shares take in part of that weight.", "The d shell of La is wide enough to take in part of the neighbours' states, so its weight in the filled states and at the Fermi level can be too high.", "The f shell of La is empty in the free atom, so its count is mixed in from other states, and its weight in the filled states and at the Fermi level depends much on the projection.", "The remaining notes are on the crystal's structure and ground state.", "r²SCAN puts the magnetic metals Cr, Fe and Co too low in energy beside many of their compounds, so one that has been made can seem unstable, most of all where that element is among its competing phases."], "values": {"filled_shells": {"La 5d": {"electrons_per_atom": 2.1, "centre_eV": -1.42, "lower_mark_eV": -3.1, "upper_mark_eV": -0.2}, "La 4f": {"electrons_per_atom": 0.1, "centre_eV": -1.52, "lower_mark_eV": -3.1, "upper_mark_eV": -0.2}, "Co 3d": {"electrons_per_atom": 7.9, "centre_eV": -1.89, "lower_mark_eV": -2.2, "upper_mark_eV": -1.3}, "Rh 4d": {"electrons_per_atom": 8.3, "centre_eV": -3.04, "lower_mark_eV": -3.3, "upper_mark_eV": -2.3}}, "states_at_the_fermi_level_per_eV_per_atom": 0.93, "mean_states_per_eV_per_atom_in_ranges_from_the_fermi_level": {"−1.5 to 0 eV": 0.93, "−0.3 to 0 eV": 0.95, "0 to 0.3 eV": 1.21, "0 to 1.5 eV": 1.8}, "shares_at_the_fermi_level_percent": {"La 5d": 74, "La 4f": 8, "Co 3d": 4, "Rh 4d": 2, "the rest": 12}, "states_at_the_fermi_level_per_eV_per_atom_of_its_element": {"La 5d": 0.92, "La 4f": 0.094, "Co 3d": 0.32, "Rh 4d": 0.18}}, "structure": {"cell": {"a": 6.876, "c": 19.881}, "sites": [["La", "18f", 0.0003, 0.3269, 0.9185], ["Co", "3a", 0, 0, 0], ["Rh", "3b", 0, 0, 0.5]], "relaxed_in": "r²SCAN", "starting_structure": "a calculated one from the Alexandria database"}, "ground_state": {"method": "r²SCAN", "program": "our DFT code", "energy_above_hull_meV_per_atom": 75, "magnetic_order": "none"}, "notes_on_the_results": {"notes": ["Within 1.5 eV of the Fermi level the density of states, per eV and atom and averaged over about 0.1 eV, is highest (2.10) at +1.40 eV. Within 1.5 eV of the Fermi level it is lowest (0.81) at −1.00 eV."]}, "run_times": {"this_property": ["Our DFT code, r²SCAN single point with density of states (8 atoms, 6×6×6 k-mesh, 12×12×12 k-mesh for the density of states): 59 s on 16 vCPUs (Intel Xeon)."]}}